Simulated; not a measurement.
{"formula": "Rh4Sn3Sb", "space_group": "Pm", "property": "relaxed structure and formation energy", "method": {"name": "r²SCAN", "program": "dft", "known_error": "On alloys and other crystals with few anions or none in our tests, it missed measured formation enthalpies by 0.05 eV per atom and volumes by 1.5% on average. Its competing phases and elements may have used any of our builds. Put on one zero, their energies agreed within 0.13 meV per atom in nine of ten, but about one magnetic run in fifty ended in another state."}, "notes": ["A learned potential took the relaxation's first steps, and DFT finished it. No distortion of lower symmetry was looked for, except any that an order of spins or orbitals brings, so the crystal may be unstable against one.", "The values with spin–orbit coupling rest on a further run, with no atom moved. All the others leave it out.", "The hull is built from a list of measured and predicted phases of these elements, in the same method. Most of those were relaxed by a learned potential and then loosely by DFT, which in a few left the potential's cell as it was.", "In our tests the cohesive energies of 22 transition metals missed by 0.4 eV per atom on average, and a compound carries its elements' errors in proportion.", "The states at the Fermi level are averaged over about 0.1 eV.", "A label such as Rh1 counts that element's sites, in the structure's order.", "The formation energy is relative to fcc Rh, grey Sn and rhombohedral Sb.", "Our list of phases has no other structure of this formula, so none was compared.", "r²SCAN puts grey tin, the reference for Sn, about 0.1 eV per atom too far below white tin, the metal (against the real difference in Mehl et al., arXiv:2010.07168). So a metal's formation energy can be about 0.1 eV too high for each Sn atom, as our fit to measured intermetallics also finds, with a wide scatter. That changes its energy above the hull only where elemental Sn is a competing phase."], "values": {"formation_energy_eV_per_atom": -0.521, "energy_above_hull_meV_per_atom": 1, "cohesive_energy_eV_per_atom": 4.78, "band_gap_eV": 0.0, "states_at_fermi_level_per_eV_per_atom": 0.46, "unenhanced_sommerfeld_coefficient_mJ_per_K2_per_mol_of_atoms": 1.08, "density_g_per_cm3": 9.91, "volume_Å3_per_atom": 18.64, "magnetic_order": "none", "formation_energy_with_spin_orbit_eV_per_atom": -0.515, "band_gap_with_spin_orbit_eV": 0.0, "states_at_fermi_level_with_spin_orbit_per_eV_per_atom": 0.46, "dimensions_of_bonding": 3, "is_polar": true, "nearest_neighbours_Å": {"Rh–Sb": 2.61, "Rh–Sn": 2.64}, "neighbours": {"Rh1": "2 Sb at 2.64 Å, 4 Sn (1 at 2.65, 2 at 2.73 and 1 at 2.74 Å) and 2 Rh at 2.93 and 2.99 Å", "Rh2": "4 Sn (1 at 2.64, 2 at 2.68 and 1 at 2.73 Å), 2 Sb at 2.69 Å and 2 Rh at 2.93 and 2.99 Å", "Rh3 and Rh4": "5 Sn at 2.65 to 2.74 Å, 1 Sb at 2.61 to 2.69 Å and 2 Rh at 2.93 to 2.99 Å", "Sn1 and Sn3": "6 Rh at 2.65 to 2.74 Å and 2 Sn at 3.26 Å", "Sn2": "6 Rh at 2.64 to 2.74 Å and 2 Sb at 3.29 Å", "Sb": "6 Rh (1 at 2.61, 2 at 2.64 and 3 at 2.69 Å) and 2 Sn at 3.29 Å"}, "shortest_distances_of_other_pairs_Å": {"Sb–Sb": 3.89}, "lowest_mixture_of_other_formulas": [{"formula": "RhSn", "space_group": "Pnma", "share_of_atoms": 0.5, "formation_energy_eV_per_atom": -0.488, "structure_is_by_analogy": true}, {"formula": "Rh2SnSb", "space_group": "Pmc2_1", "share_of_atoms": 0.5, "formation_energy_eV_per_atom": -0.556, "structure_is_from": "OQMD"}], "energy_above_that_mixture_meV_per_atom": 1}, "structure": {"cell": {"a": 5.826, "b": 3.887, "c": 6.583, "beta": 90.09}, "sites": [["Rh", "1a", 0, 0, 0], ["Rh", "1a", 0.4947, 0, 0.9236], ["Rh", "1b", 0.0132, 0.5, 0.4304], ["Rh", "1b", 0.5081, 0.5, 0.5083], ["Sn", "1a", 0.3022, 0, 0.3011], ["Sn", "1a", 0.7967, 0, 0.6252], ["Sn", "1b", 0.7075, 0.5, 0.1318], ["Sb", "1b", 0.2068, 0.5, 0.8011]], "relaxed_in": "r²SCAN", "before_relaxation": {"source": "a calculated one from the Open Quantum Materials Database", "space_group": "Pm", "cell": {"a": 5.969, "b": 3.76, "c": 6.722, "beta": 90.07}, "sites": [["Rh", "1a", 0, 0, 0], ["Rh", "1a", 0.4925, 0, 0.9115], ["Rh", "1b", 0.0126, 0.5, 0.4188], ["Rh", "1b", 0.5073, 0.5, 0.5073], ["Sn", "1a", 0.3059, 0, 0.2874], ["Sn", "1a", 0.8, 0, 0.6279], ["Sn", "1b", 0.7032, 0.5, 0.1327], ["Sb", "1b", 0.2017, 0.5, 0.788]]}}, "notes_on_the_results": {"notes": ["The RhSn in the mixture lies 27 meV per atom below a measured form, which is in space group P2_13 (COD 1538742).", "The relaxed crystal is itself among the listed phases, one from OQMD.", "No lower state came from starting with parallel spins."]}, "run_times": {"relaxation_and_ground_state": ["The learned potential PET-MAD, first guess at the structure, which DFT may not use (8 atoms): 11 s on 4 vCPUs (AMD EPYC).", "r²SCAN single point, 4 runs (8 atoms): from 17 s (60 k-points, spin-polarised) to 34 s (216 k-points, spin-polarised, light settings) on 4 vCPUs (AMD EPYC), summing to 99 s.", "r²SCAN single point (8 atoms, 600 k-points): 13 s on 16 vCPUs (AMD EPYC).", "r²SCAN relaxation (8 atoms, 240 k-points, 6 steps): 14 s on 16 vCPUs (AMD EPYC).", "r²SCAN single point with band energies (8 atoms, 288 k-points, bands at 400 k-points): 17 s on 16 vCPUs (AMD EPYC).", "r²SCAN single point with density of states (8 atoms, 128 k-points, 1,024-point k-mesh for the density of states): 11 s on 16 vCPUs (AMD EPYC).", "r²SCAN+SOC single point with density of states (8 atoms, 128 k-points, 1,024-point k-mesh for the density of states): 45 s on 16 vCPUs (AMD EPYC).", "Together these used 34 vCPU-minutes."]}}